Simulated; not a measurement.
{"formula": "CaSn(BO3)2", "space_group": "R-3", "property": "core-level shift in X-ray photoemission", "of": {"line": "O 1s", "reference": "IrO₂, in space group 136"}, "method": {"name": "r²SCAN without spin–orbit coupling, with a core electron taken out of one atom in a supercell of 80 atoms, and the valence electrons relaxed (ΔSCF). Our own script subtracts the reference crystal's result", "program": "VASP 6.6.1, with our DFT code and pydefect 0.10.1 for a charged supercell's images", "known_error": "In our tests on 16 lines of oxides with a gap, 11 shifts were 0.4 to 1.5 eV above the measured ones, by 1.1 on average, and the others, which were Ti's and those of the narrow-gap Bi₂O₂Se, were up to 0.8 below them."}, "notes": ["The hole leaves the supercell charged. The screening part includes a correction of +0.68 eV for its periodic images, with the electrons' permittivity of 2.8 to 3.2 that our DFT code gives in r²SCAN.", "Counted from the valence band's top, as the known error's measurements of such crystals are too, a shift tells as much of that top as of the atom's charge. Counted from the Fermi level, as most spectra are, the line would lie higher by up to that top's real distance from the conduction band. The top is r²SCAN's, whose error differs between kinds of state, so a small shift between two crystals with unlike tops may be the functional's.", "A positive shift is a higher binding energy than the reference's. The initial-state part is from the level's depth in the ground state, and the screening part is positive where the hole is screened less well than in the reference. Satellites, vibrations and surfaces are left out.", "The level's depth is from the crystal's own cell, and the screening part from two runs of the supercell with the same settings, with the hole and without. There the hole's atom is a species of its own, and the others may have softer PAW files.", "The reference was calculated at its measured structure.", "The remaining notes are on the crystal's structure and ground state.", "The gap in r²SCAN is typically 20 to 30% too narrow, by our tests."], "structure": {"cell": {"a": 4.868, "c": 16.104}, "sites": [["Ca", "3a", 0, 0, 0], ["Sn", "3b", 0, 0, 0.5], ["B", "6c", 0, 0, 0.2396], ["O", "18f", 0.0292, 0.7331, 0.2419]], "relaxed_in": "r²SCAN", "starting_structure": "a measured one from the Crystallography Open Database"}, "values": {"binding_energy_from_the_valence_band_top_eV": 528.9, "binding_energy_shift_eV": -1.1, "initial_state_part_eV": -3.63, "screening_part_eV": 2.53, "counted_from": "the valence band's top", "reference_counted_from": "the Fermi level"}, "ground_state": {"method": "r²SCAN", "program": "our DFT code", "energy_above_hull_meV_per_atom": 0, "magnetic_order": "none"}, "run_times": {"this_property": ["Our DFT code, r²SCAN DFPT permittivity and Born charges with their ground state (10 atoms, 98 k-points, 98-point k-mesh for the density and further k-points of its own for the field's response): 5 s on 16 vCPUs (AMD EPYC).", "pydefect, image-charge correction: 1 s on 4 vCPUs (Intel Xeon).", "Its runs, timed or not, include those on its reference."]}}